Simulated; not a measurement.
{"formula": "La2Ti2O5S2", "space_group": "I4/mmm", "property": "lattice thermal conductivity", "of": {"temperature_K": 300}, "method": {"name": "harmonic phonons by finite displacements in r²SCAN", "program": "Our DFT code for the forces and phonopy 4.13 for the interpolation, with our own scripts for the force constants and sums", "known_error": "In our tests of r²SCAN, 11 of 136 crystals with a measured structure had an imaginary mode, and in 7 crystals whose lowest mode was at 20i to 73i cm⁻¹, VASP's lay within 9 cm⁻¹ of it."}, "notes": ["The remaining notes are on the crystal's structure and ground state.", "The gap in r²SCAN is typically 20 to 30% too narrow, by our tests."], "caution": "Some of these results are doubtful; see the notes after them.", "structure": {"cell": {"a": 3.895, "c": 23.469}, "sites": [["La", "4e", 0, 0, 0.3356], ["Ti", "4e", 0, 0, 0.0763], ["O", "2a", 0, 0, 0], ["O", "8g", 0, 0.5, 0.0942], ["S", "4e", 0, 0, 0.2019]], "relaxed_in": "r²SCAN", "starting_structure": "a calculated one from the Alexandria database"}, "values": {"conductivity_W_per_m_K": null}, "ground_state": {"method": "r²SCAN", "program": "our DFT code", "energy_above_hull_meV_per_atom": 6, "magnetic_order": "none"}, "notes_on_the_results": {"notes": ["No conductivity was calculated, since the Boltzmann equation needs every phonon to be real.", "There are imaginary modes at 3 of the 4 wavevectors that were calculated. The lowest calculated mode is 91i cm⁻¹ at Γ. It has 69% of its kinetic energy on Ti and 24% on O, and moves the atoms mostly perpendicular to c. Ti moves furthest. So the crystal would distort at 0 K, unless zero-point motion prevents it. Heat can make such a structure stable, which harmonic phonons can't show."]}, "run_times": {"this_property": ["Our DFT code, r²SCAN single point (11 atoms, 200 k-points): 14 s on 4 vCPUs (AMD EPYC).", "Our DFT code, r²SCAN single point, 33 runs: from 8 s (11 atoms, 200 k-points) to 32 s (22 atoms, 100 k-points) on 16 vCPUs (AMD EPYC), summing to 11 min.", "Our DFT code, r²SCAN DFPT permittivity and Born charges with their ground state (11 atoms, 128 k-points, further k-points of its own for the field's response): 17 s on 16 vCPUs (AMD EPYC).", "phonopy, phonon spectrum and thermal properties from given force constants (11 atoms): 8 s on 4 vCPUs (Intel Xeon).", "phonopy, phonon density of states from given force constants (11 atoms): 4 s on 4 vCPUs (Intel Xeon).", "Together these used 3.2 vCPU-hours."]}}